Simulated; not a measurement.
{"series": "Scattering at W(100), with roughness on the atoms' scale", "what_changes": "the roughness", "about": "These values are gathered from the members' own records, and the series may have further members that aren't given here. A pair of members is compared in the methods that have both. The methods disagree on it if two put it in opposite orders, each by more than any stated margin, and it's otherwise too close to tell if one is within that margin. Signs are counted likewise. A percentage is null where the mean size is within the margin. Agreement between methods doesn't show that they're right.", "quantities": [{"quantity": "drift_lost", "methods_and_checks": ["Plane-wave PAW DFT in the DFT code gave the probabilities with which the face reflects each Bloch state at the Fermi level of a half-infinite crystal into each other one. Boltzmann's equation then gave what that costs a current along the face, with the crystal's own band velocities and one mean free path for all states. Nothing is fitted. Structures were relaxed in r²SCAN (with rVV10 under a sheet), in cells about 1 nm wide, but for steps and ordered layers. A learned potential first relaxed any defects and roughness, and annealed or melted any cover that was laid at random, which may have ordered. All methods share those structures. Faces and their endings were chosen by their geometry, and not by their energies. drift_lost is 0 for a face that keeps every electron's velocity along it, and 1 for a diffuse one, and it passes 1 where electrons are turned back. One minus it is the specularity that gives a thick film the same resistivity under Fuchs' boundary condition on this crystal's own Fermi surface. That isn't the one that the free-electron formula would fit, nor the share that keeps its wavevector. The added resistivity times the thickness is for one such face on a film that is much thicker than the mean free path, and doesn't depend on that path. Both are means over the current's directions in the face, unless one is named. A point defect's cross-section is the rise in drift_lost over the flat bare face's, times the area for each defect. The atoms are frozen. Left out are roughness on scales beyond the cell, any conduction by surface states or by a covering layer itself, collisions while an electron lingers at the face, and a thin film's own quantised bands. This method missed its lab check. The main method differed from 14 measured rises in resistivity of thin single-crystal films, of 6 elemental metals, by a factor of 1.8 on average (all too low), with a guessed roughness or cover and the other face diffuse. In the one magnet it was over fourfold too low. It differed from 12 measured effects of covering or roughening a face by a factor of 2.0 on average, and on differences between one metal's covers did hardly better than predicting none. Nearly all of those measurements are from one laboratory. No compound has a firm check. Earlier calculations of scattering at faces missed too. For adsorbates in eight small cells, a cutoff of 570 eV, a thicker slab and a denser self-consistent mesh each moved drift_lost by at most 1.5%, four times the summed k-points by at most 3% (but one bare face's by 7%), and a deeper and finer relaxation by at most 6%. Cells 1.5 times as wide moved it by at most 3% for four rough faces and by +13% for an oxidised one, and raised four lone adsorbates' cross-sections by 0 to 23%. A smearing of 0.2 eV can itself change a face's reflections. Quantum wave packets, in tight-binding models fitted to DFT, were run on wide unrelaxed films 4 to 10 nm thick, with a lifetime of 15 fs. Their rise over the bulk's resistivity was the following multiple of this model's for the same finite film: 1.07 to 1.4 for rough Cu(111) and Cu(100), 1.4 to 1.6 for rough Rh(111), 1.6 to 2.4 for rough Mo(100), 0.8 to 0.9 for flat Cu(111), 1.2 to 1.3 for flat Rh(111), and 1.6 to 1.9 for flat Mo(100). On flat Cu(100) they gave a rise of 2 to 4%, where this model gives under 0.5%."], "members": [{"member": "flat and bare", "note": "In this cell the flat bare face is reconstructed, with its outermost atoms 0.27 Å rms off the crystal's period. It may differ in another cell or when warm.", "r²SCAN": 0.427, "PBEsol": 0.479, "LAK": 0.361, "PBEsol+SOC": 0.421}, {"member": "a quarter of a further layer, on random sites", "note": "A whole layer of the conductor is 1.58 Å thick. In this cell the flat bare face is reconstructed, with its outermost atoms 0.27 Å rms off the crystal's period. It may differ in another cell or when warm.", "r²SCAN": 0.829, "PBEsol": 0.832, "LAK": 0.862, "PBEsol+SOC": 0.779}, {"member": "half of a further layer, on random sites", "note": "A whole layer of the conductor is 1.58 Å thick. In this cell the flat bare face is reconstructed, with its outermost atoms 0.27 Å rms off the crystal's period. It may differ in another cell or when warm.", "r²SCAN": 0.812, "PBEsol": 0.815, "LAK": 0.841, "PBEsol+SOC": 0.762}, {"member": "three quarters of a further layer, on random sites", "note": "A whole layer of the conductor is 1.58 Å thick. In this cell the flat bare face is reconstructed, with its outermost atoms 0.27 Å rms off the crystal's period. It may differ in another cell or when warm.", "r²SCAN": 0.752, "PBEsol": 0.762, "LAK": 0.76, "PBEsol+SOC": 0.715}, {"member": "about half of a further layer, on the sites nearest to one point", "note": "It has one in each 161 Å². A whole layer of the conductor is 1.58 Å thick. In this cell the flat bare face is reconstructed, with its outermost atoms 0.27 Å rms off the crystal's period. It may differ in another cell or when warm.", "r²SCAN": 0.811, "PBEsol": 0.804, "LAK": 0.854, "PBEsol+SOC": 0.754}, {"member": "about one further layer's atoms, heaped two layers high about one point", "note": "It has one in each 161 Å². A whole layer of the conductor is 1.58 Å thick. In this cell the flat bare face is reconstructed, with its outermost atoms 0.27 Å rms off the crystal's period. It may differ in another cell or when warm.", "r²SCAN": 0.875, "PBEsol": 0.867, "LAK": 0.913, "PBEsol+SOC": 0.823}, {"member": "half of a further layer, as a strip between two straight steps", "note": "A whole layer of the conductor is 1.58 Å thick. Its steps are about 12.7 Å apart. In this cell the flat bare face is reconstructed, with its outermost atoms 0.08 Å rms off the crystal's period. It may differ in another cell or when warm.", "r²SCAN": 0.77, "PBEsol": 0.749, "LAK": 0.757, "PBEsol+SOC": 0.75}], "agreement": {"margin": 0.02, "all methods": {"on_each_member's_sign": {"agree": 7, "disagree": 0}, "on_each_pair's_order": {"agree": 15, "disagree": 0, "too_close_to_tell": 6}}, "PBEsol against r²SCAN": {"on_each_member's_sign": {"agree": 7, "disagree": 0}, "on_each_pair's_order": {"agree": 17, "disagree": 0, "too_close_to_tell": 4}, "mean_difference": 0.00457, "mean_absolute_difference_as_percent_of_the_mean_size": 2.0, "mean_absolute_difference_in_changes_between_members_as_percent_of_their_mean_size": 17.2}, "LAK against r²SCAN": {"on_each_member's_sign": {"agree": 7, "disagree": 0}, "on_each_pair's_order": {"agree": 17, "disagree": 0, "too_close_to_tell": 4}, "mean_difference": 0.0103, "mean_absolute_difference_as_percent_of_the_mean_size": 4.4, "mean_absolute_difference_in_changes_between_members_as_percent_of_their_mean_size": 29.5}, "PBEsol+SOC against r²SCAN": {"on_each_member's_sign": {"agree": 7, "disagree": 0}, "on_each_pair's_order": {"agree": 15, "disagree": 0, "too_close_to_tell": 6}, "mean_difference": -0.0389, "mean_absolute_difference_as_percent_of_the_mean_size": 5.2, "mean_absolute_difference_in_changes_between_members_as_percent_of_their_mean_size": 14.9}}}]}